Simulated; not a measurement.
{"formula": "Ag3InTiSe4", "space_group": "P-43m", "property": "large polarons", "method": {"name": "r²SCAN+rVV10, by Fröhlich's model and Feynman's solution of it, from the band masses, the Born charges and the vibrations at Γ, with the response to a field in r²SCAN", "program": "dft", "known_error": "In our tests on six simple semiconductors and halides, the electrons' coupling lay within 20% of the value that follows from measurements in five (listed by Devreese, arXiv:cond-mat/0004497) and was half of it in CuCl (whose measured phonon we took from memory), and holes, edges of d or f bands and compounds of Pb, Bi or Po weren't tested."}, "notes": ["Spin–orbit coupling is left out. Where an edge is made of the levels of In or Se, other than s levels, it can change that carrier's mass severalfold, and the other values change with the mass.", "Masses are in electron masses, at the polar phonons' energy from each band edge, and α is the Fröhlich coupling. The model leaves out short-range forces, which can trap a carrier whatever its α.", "The remaining notes are on the crystal's structure and ground state.", "r²SCAN+rVV10 puts Cu's and Ag's filled d levels too high, so such a compound's gap is typically 0.6 to 1.1 eV too narrow, and can close."], "caution": "Some of these results are doubtful; see the notes after them.", "structure": {"cell": {"a": 6.29}, "sites": [["Ag", "3c", 0, 0.5, 0.5], ["In", "1a", 0, 0, 0], ["Ti", "1b", 0.5, 0.5, 0.5], ["Se", "4e", 0.2763, 0.2763, 0.2763]], "relaxed_in": "r²SCAN+rVV10", "starting_structure": "a calculated one from the Open Quantum Materials Database"}, "values": {"electron_frohlich_coupling": 1.4, "electron_polaron_binding_meV": 23, "electron_polaron_mass_m_e": 1.6, "hole_frohlich_coupling": 1.08, "hole_polaron_binding_meV": 18, "hole_polaron_mass_m_e": 0.86, "mean_longitudinal_polar_phonon_meV": 16}, "ground_state": {"method": "r²SCAN+rVV10", "program": "dft", "energy_above_hull_meV_per_atom": 162, "magnetic_order": "none"}, "notes_on_the_results": {"notes": ["ε∞ is 7.50 and ε₀ is 11.0, and 1/ε∞ − 1/ε₀, as a mean over directions, is 0.0426. The longitudinal polar modes that screen most lie between 7 and 39 meV. One mean stands for them only roughly.", "Electrons, at X: the conductivity mass is 1.2, and α uses ⟨√m⟩² = 1.2. Summed over the polar modes, α is 1.40, and with a mean phonon of 16 meV the length √(ħ/2mω) is 13.8 Å. The polaron is bound by 23.4 meV, and its mass is 1.6.", "Holes, at R: the conductivity mass is 0.70, and α uses ⟨√m⟩² = 0.72, over 3 bands. Summed over the polar modes, α is 1.08, and with a mean phonon of 16 meV the length √(ħ/2mω) is 17.9 Å. The polaron is bound by 17.9 meV, and its mass is 0.86. By direction and band, the masses run from about 0.43 to 2.8 or more, so one mass stands for them only roughly.", "The stiffness against its softest strain is too small, or too uncertain, to tell whether the structure is mechanically stable.", "With so narrow a calculated gap, ε∞ and a light band's mass can be far off, and the polarons' values with them."]}, "run_times": {"this_property": ["r²SCAN+rVV10 finite-difference Γ-point phonons with their ground state (9 atoms, 54 k-points): 34 s on 16 vCPUs (Intel Xeon).", "r²SCAN DFPT permittivity and Born charges with their ground state (9 atoms, 54 k-points, further k-points of its own for the field's response): 51 s on 4 vCPUs (Intel Xeon).", "r²SCAN+rVV10 single point with band energies, 2 runs (9 atoms, 54 k-points): 22 s (bands at 56 k-points) and 28 s (bands at 49 k-points) on 4 vCPUs (Intel Xeon).", "Together these used 16 vCPU-minutes."]}}